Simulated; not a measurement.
{"material": "amorphous Zn₄₃In₃₃Ga₂₄ oxide", "nominal_atomic_percent": {"Ga": 10.5, "In": 14.44, "O": 56.24, "Zn": 18.82}, "how_its_cells_were_made": "The learned potential PET-MAD-S 1.6 cooled 6 melts of about 101 atoms (starting temperature 3100 to 3600 K) at 68 to 79 K/ps, with its pressure corrected to DFT's, to 45% of their starting temperature, and then to 300 K in a few ps. VASP, in r²SCAN+rVV10 without spin, then relaxed each glass's atoms and volume at 0 K. Springs kept the hot anions from pairing. So fast a quench leaves more disorder than a real glass has, and the composition may really crystallise or unmix.", "cell": "Number 1 of 6. One cell's values scatter about the glass's.", "atoms_in_the_cell": {"Ga": 11, "In": 15, "O": 58, "Zn": 19}, "structure": {"method": "A learned potential's quench, last relaxed in r²SCAN+rVV10 by our DFT code.", "cubic_cell_side_angstrom": 10.819, "positions_angstrom": {"Ga": [[0.87, 10.06, 1.73], [0.41, 5.7, 9.32], [9.68, 1.08, 5.46], [5.83, 6.34, 7.24], [5.58, 4.95, 4.31], [4.94, 4.47, 1.45], [8.58, 3.8, 4.49], [4.8, 9.91, 10.28], [0.22, 1.87, 0.02], [3.77, 5.83, 9.43], [0.15, 5.9, 4.24]], "In": [[9.17, 4.16, 0.85], [6.95, 6.87, 10.05], [2.61, 8.06, 3.93], [6.4, 3.68, 9.75], [9.62, 8.66, 4.04], [9.01, 0.76, 2.46], [9.33, 2.21, 8.05], [7.66, 9.46, 7.5], [10.0, 7.76, 0.91], [1.7, 5.29, 1.23], [1.83, 0.43, 7.85], [3.59, 1.08, 5.08], [7.93, 0.46, 10.34], [4.04, 8.92, 7.11], [4.4, 3.45, 7.14]], "O": [[3.42, 9.68, 9.02], [9.08, 8.51, 6.16], [6.01, 3.05, 0.91], [3.25, 7.49, 5.82], [4.63, 3.69, 3.13], [2.57, 2.31, 6.98], [0.13, 1.36, 6.8], [10.1, 6.92, 2.84], [5.91, 4.66, 7.9], [10.57, 6.59, 7.9], [5.23, 1.64, 6.39], [10.09, 0.88, 9.52], [5.49, 8.41, 0.35], [7.99, 4.96, 10.16], [3.28, 4.04, 0.58], [7.97, 7.41, 0.92], [0.99, 4.89, 5.82], [5.78, 5.89, 2.57], [9.88, 9.55, 1.97], [7.69, 1.81, 3.65], [10.13, 2.63, 4.34], [4.96, 0.78, 3.61], [4.63, 8.67, 3.29], [7.47, 2.02, 9.0], [8.98, 3.49, 6.54], [4.51, 7.14, 8.28], [7.27, 10.8, 1.42], [5.93, 9.31, 6.34], [10.6, 5.91, 0.23], [4.12, 0.32, 0.63], [9.04, 2.03, 0.73], [1.22, 4.75, 3.21], [2.79, 6.83, 2.16], [4.68, 2.49, 9.12], [0.54, 1.01, 1.65], [2.85, 10.37, 6.21], [2.2, 9.81, 2.89], [0.65, 7.68, 4.88], [6.24, 6.52, 5.44], [9.96, 10.69, 4.18], [6.18, 10.4, 9.13], [0.93, 9.3, 8.08], [2.11, 2.27, 4.2], [1.84, 1.66, 9.75], [8.21, 0.69, 6.58], [9.28, 5.6, 5.06], [2.1, 6.51, 9.97], [7.3, 7.24, 8.0], [6.81, 3.81, 5.03], [2.96, 4.79, 8.14], [7.58, 8.23, 3.5], [4.02, 4.72, 5.45], [8.58, 9.39, 9.44], [5.22, 5.61, 10.57], [0.04, 3.93, 8.83], [0.41, 3.5, 0.97], [8.47, 4.56, 2.73], [0.76, 9.06, 0.1]], "Zn": [[0.17, 8.11, 6.76], [2.06, 8.44, 9.59], [4.08, 10.4, 2.42], [6.99, 8.96, 1.73], [8.16, 6.8, 6.03], [1.85, 3.26, 8.62], [2.91, 4.04, 3.93], [10.41, 9.76, 9.36], [6.81, 1.73, 5.35], [10.12, 4.96, 6.92], [3.62, 2.1, 10.74], [1.01, 2.9, 5.75], [5.8, 1.15, 8.17], [6.04, 2.01, 2.56], [7.83, 6.37, 2.71], [2.59, 5.81, 6.4], [0.69, 2.66, 2.85], [4.62, 7.35, 1.8], [6.0, 8.44, 4.62]]}}, "density": {"method": "The volume that VASP's r²SCAN+rVV10 gave after the learned potential's quench.", "known_error": "It was 4% from the measured density (root mean square) in 45 oxide glasses and dense films.", "g_per_cm3": 6.11}, "thermal_conductivity": {"method": "Calculated by the harmonic theory of Allen and Feldman, in r²SCAN+rVV10 without spin, by our plane-wave PAW DFT code. That relaxed the cell's atoms again at its volume, to 0.003 eV/Å, and found its force constants by perturbation theory, at 500 eV and Γ. They were interpolated to 4×4×4 wavevectors, with the long-ranged forces of the Born charges. A mode's diffusivity sums its couplings to the others by the heat flux, and we gave that sum's delta function a Gaussian's standard deviation of 0.94 meV, which is four spacings of the lower half of the modes. The modes have Bose–Einstein statistics, and the structure is frozen at every temperature. Anharmonicity, the long free paths of sound waves, any electrons' heat and a film's interfaces are left out.", "known_error": "It usually reads low, and it failed its check on films. For about 55 bulk oxide glasses at room temperature, it gave a median 0.8 of the measured value, and 0.65 to 1.1 for eight in ten. About a quarter of those were measured as diffusivities, which we multiplied by our own heat capacities. For 19 oxide and nitride films the median was 0.8 too, but that range was 0.5 to 1.6, and it predicted the changes between one laboratory's films no better than assuming none. In–Zn and In–Ga–Zn oxides read 0.45 to 0.75, and no oxide of Hf or Zr could be checked. Other temperatures are nearly unchecked, and the cold values can be much lower still, as Si₃N₄'s was at 100 K.", "at_300_k_w_per_m_k": 0.798, "along_x_y_and_z_at_300_k_w_per_m_k": [0.762, 0.761, 0.87], "by_temperature_w_per_m_k": {"100 K": 0.464, "150 K": 0.6, "200 K": 0.692, "250 K": 0.755, "300 K": 0.798, "400 K": 0.849, "500 K": 0.876, "600 K": 0.892}}, "dielectric_response": {"method": "Perturbation theory in r²SCAN+rVV10 by our DFT code, on a shifted 2×2×2 mesh, with the ions' part from the harmonic modes at Γ. One soft mode can dominate that part in a cell.", "known_error": "These weren't themselves checked against measurements. In 356 oxide cells both constants were a median 2% above those of a method in VASP, whose static constant erred by about 25% against measured oxides. That one was 1.6 to 1.8 times too high for five of nine films with much La or Zr, and only 0.4 to 0.6 of the four highest measured constants, those of Nb₂O₅, SrTa₂O₆, LaLuO₃ and a bismuth borate.", "electronic_dielectric_constant": 4.28, "static_dielectric_constant": 15.0, "mean_born_charges_e": {"Ga": 2.93, "In": 3.24, "O": -2.09, "Zn": 2.12}}, "run_times": ["r²SCAN+rVV10 relaxation, perturbation theory with a field and Allen–Feldman sums in our DFT code (103 atoms): 729 s on 16 vCPUs (AMD EPYC)."]}